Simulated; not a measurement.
{"formula": "Ba0.35Ca0.65WO4", "space_group": "C2/c", "property": "random alloy", "of": {"alloy": "Ba1-xCaxWO4", "x": 0.65}, "method": {"name": "r²SCAN on a special quasirandom cell of 120 atoms, at 0 K and without the entropy of mixing; the gap is HSE06's without spin–orbit coupling, self-consistent on one k-point, plus what a dense mesh adds in the end members, and with degenerate band edges averaged", "program": "The DFT code, and icet 4.0 for the arrangement", "known_error": "In our tests on 35 oxides of early transition metals to which it gave over 4 eV, HSE06's gap was always wider than the measured one, mostly an edge of absorption, by 1.0 eV on average; in 15 alloys, mostly of tetrahedral semiconductors, its bowing was 0.2 eV off on average."}, "notes": ["A point with no name holds a band edge of an end member, and in the alloy may lie on a valley's slope.", "The gap with spin–orbit coupling is HSE06's, less the 0.05 eV that the coupling takes from the end members' gaps in r²SCAN, in proportion.", "In our tests two codes' mixing energies differed by up to 1.3 meV per atom, which here would be 0.03 eV in the interaction parameter.", "The distances are means over each shared site's 8 nearest atoms.", "The formation energy is relative to fcc Ca, bcc Ba, bcc W and O₂ molecules.", "Coordinates of k are in the reciprocal axes of the conventional cell."], "structure": {"cell": {"a": 7.598, "b": 11.849, "c": 5.374, "beta": 134.8}, "sites": [[{"Ba": 0.35, "Ca": 0.65}, "4e", 0, 0.1247, 0.25], ["W", "4e", 0, 0.6249, 0.25], ["O", "8f", 0.1435, 0.2922, 0.6567], ["O", "8f", 0.2362, 0.4579, 0.1293]], "relaxed_in": "r²SCAN", "starting_structure": "one between the relaxed BaWO4 and CaWO4, both begun in the structure of BaWO4, which is a calculated one from the Materials Project"}, "values": {"band_gap_eV": 5.89, "band_gap_with_spin_orbit_eV": 5.84, "gap_type": "direct", "valence_top_at": "Γ", "conduction_bottom_at": "Γ", "gaps_to_the_conduction_edge_at_other_points_eV": {"zone-boundary point k = (0, 0, 1)": 6.01, "near k = (0.4, 0.37, 1)": 6.08, "near k = (0.3, 0.06, 1)": 6.16}, "bowing_at_this_x_eV": 0.25, "end_members_gaps_in_this_structure_eV": {"BaWO4": 6.34, "CaWO4": 5.71}, "mixing_energy_meV_per_atom": 23.1, "interaction_parameter_eV_per_shared_site": 0.609, "formation_energy_eV_per_atom": -2.852, "density_g_per_cm3": 6.23, "volume_Å3_per_atom": 14.3, "volume_above_vegards_law_percent": 0.3, "mean_nearest_neighbour_distances_Å": {"Ba–O": 2.7, "Ca–O": 2.5}}, "ground_state": {"method": "r²SCAN", "program": "dft", "energy_above_hull_meV_per_atom": 23}, "notes_on_the_results": {"notes": ["The structure is the supercell's average, in BaWO4's symmetry, and the atoms lie up to 0.32 Å from its sites. A learned potential took the relaxation's first steps, and DFT finished it."]}, "run_times": {"this_property": ["r²SCAN single point, 3 runs (12 atoms): from 7 s (32 k-points) to 8 s (45 k-points, spin-polarised) on 4 vCPUs (AMD EPYC), summing to 23 s.", "r²SCAN relaxation, 2 runs (12 atoms): 11 s (32 k-points, 5 steps) and 13 s (45 k-points, 7 steps) on 4 vCPUs (AMD EPYC).", "r²SCAN relaxation (12 atoms, 180 k-points, 2 steps): 6 s on 16 vCPUs (AMD EPYC).", "r²SCAN single point with band energies (12 atoms, 45 k-points, bands at 85 k-points): 4 s on 16 vCPUs (AMD EPYC).", "r²SCAN single point with band energies (12 atoms, 45 k-points, bands at 10 k-points): 8 s on 4 vCPUs (AMD EPYC).", "r²SCAN+SOC single point with band energies (12 atoms, 32 k-points, bands at 10 k-points): 6 s on 16 vCPUs (AMD EPYC).", "The learned potential PET-MAD, first guess at the structure, which DFT may not use (12 atoms): 16 s on 4 vCPUs (AMD EPYC).", "r²SCAN single point, 4 runs (12 atoms): from 11 s (80 k-points) to 24 s (60 k-points, spin-polarised) on 4 vCPUs (Intel Xeon), summing to 68 s.", "r²SCAN relaxation, 2 runs (12 atoms, 6 steps): 21 s (32 k-points) and 31 s (60 k-points) on 4 vCPUs (Intel Xeon).", "r²SCAN relaxation, 2 runs: 12 s (12 atoms, 245 k-points, 2 steps) and 58 s (120 atoms, 2×2×2 k-mesh, 5 steps) on 16 vCPUs.", "r²SCAN single point with band energies, 2 runs: 6 s (12 atoms, 60 k-points, bands at 123 k-points) and 2.3 min (120 atoms, 1 k-point, bands at 10 k-points) on 16 vCPUs (Intel Xeon).", "r²SCAN single point with band energies, 3 runs (12 atoms): from 9 s (10 k-points, bands at 6 k-points) to 18 s (60 k-points, bands at 19 k-points) on 4 vCPUs (Intel Xeon), summing to 37 s.", "The learned potential PET-MAD, relaxations of the shaken end members, with the choice of their supercell (120 atoms): 41 s on 4 vCPUs (Intel Xeon).", "HSE06 single point with band energies, 4 runs (12 atoms, bands at 6 k-points): from 10 s (10 k-points) to 23 s (32 k-points) on 16 vCPUs, summing to 65 s.", "icet and the learned potential PET-MAD, search for a special quasirandom structure, and its relaxation to start DFT from (120 atoms): 1.8 min on 4 vCPUs (AMD EPYC).", "r²SCAN+SOC single point with band energies, 2 runs (12 atoms, 10 k-points, bands at 6 k-points): 26 to 32 s each on 4 vCPUs (Intel Xeon).", "HSE06 single point with unfolded bands (120 atoms, 1 k-point, bands at 6 k-points): 44 min on 16 vCPUs (AMD EPYC).", "Together these used 13 vCPU-hours.", "Of these, the runs added for a random alloy's supercell (methods run: r²SCAN, a learned potential, HSE06, r²SCAN+SOC) used 13 vCPU-hours.", "A calculation may also rest on runs that weren't added for it.", "Its runs, timed or not, include those on its pure end members."]}}